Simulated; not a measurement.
{"step": "cyclo[CCCH2CH2CH(O)CHCH2CH2]* → cyclo[CCCH2CH2CCH(O)CH2CH2]* + H*", "face": "Ir(211)", "about": "Part of a network of reactions for the thermal atomic layer deposition of Ir on itself. The slab was cut from the crystal at rev-vdW-DF2's lattice (a = 3.859 Å), and is 8.5 Å thick, with its lowest 50% of atoms held. It has (111) terraces three atoms wide, between (100) steps. In rev-vdW-DF2's tests of this slab with Cl, CO and an adatom, a finer k-mesh than the energies' moved an energy of adsorption by up to 0.008 eV (0.4%), a wider cell (where the site was the same) by 0.009 eV (0.5%), and more held layers by 0.02 eV (1.2%), where the percentages are of those energies' mean size.", "method": "Plane-wave PAW DFT in our DFT code. rev-vdW-DF2 made the structures and vibrations, from starts that learned potentials proposed, and r²SCAN+rVV10, optB88-vdW and RPBE are single points on those structures. optB88-vdW is close kin to rev-vdW-DF2, so their agreement shows little, and RPBE has no dispersion, so it binds large fragments too weakly. A star marks what is adsorbed. Each fragment is alone in its cell on a clean face, where a film that grows is crowded and rough. Energies are electronic, with no zero-point energy unless they say so. The slab is Ir72, with its lowest 36 atoms held, in a cell of 1.09 nm² by 25 Å, with a dipole correction. Its k-mesh is 2×2 shifted for structures and 3×3 shifted for energies, which are extrapolated from a Gaussian smearing of 0.2 eV. Each energy had a search for lower electronic states. rev-vdW-DF2's also tested for a magnet, and the other methods have spin only where it found one. Wavenumbers are with the slab held still, so by the reduced mass the stretch of a bond to one of its atoms is too low, by up to about half where that atom is much the lighter. Reactants and products are each at their lowest found, and apart, from runs that aren't among those timed here. Atoms count as bonded within 1.22 times the sum of their covalent radii plus 0.1 Å, and hollows of different stacking aren't told apart.", "search": "The learned potential PET-MAD began 18 scans and 40 guesses with the bonds half made, and refined the lowest, which it also tried at 24 other places. Another learned potential climbed from 32 copies of the lowest tops. DFT tried 1 of the lowest paths, and a lower one may exist. Moves between sites and conformers are taken to be faster than the step. One calculator jumped between all these structures, which is the likely cause of any warning on its trajectory's energy.", "known_errors": ["Against 15 barriers of small molecules on Ru, Rh, Ir and NiAl, derived from measurements (three are those of functionals that match molecular beams, one of them RPBE), the mean absolute error was 0.41 eV (46% of the mean size) in rev-vdW-DF2, 0.50 (55%) in r²SCAN+rVV10, 0.35 (39%) in optB88-vdW and 0.16 (18%) in RPBE. On average rev-vdW-DF2 put the 7 from the gas 0.56 eV (77%) too low, the 5 splittings on the surface 0.29 eV (31%) too low and the 3 recombinations 0.28 eV (22%) too high. In rev-vdW-DF2, 29 differences between them of over 0.2 eV (0.87 on average) were 58% off, and 86% had the right sign. So rev-vdW-DF2 missed our pass mark (0.2 eV and 25%, with differences under 50% off and 85% right in sign). RPBE met it. Trends between faces are barely tested. No measured case had a halogen, a precursor or a large ligand, or was on Mo or a silicide.", "A random 162 steps were searched again on PET-MAD alone, about three times as hard and from another seed. In rev-vdW-DF2 its top was over 0.1 eV lower (about 14% of a typical barrier) in 24, and that much higher in 11. Only 10 of the lower ones were converged saddles that lead to the products, and those were at most 0.5 eV lower.", "As a test of the program alone, VASP made r²SCAN+rVV10 single points on the same structures for 1099 steps of smaller fragments without spin. Its barriers differed from our DFT code's by a mean 0.004 eV (0.6% of their mean size), and by at most 0.03."], "outcome": "The top is a saddle that was converged on DFT's forces, with a negative curvature along its mode. DFT relaxations from its two sides gave the structures before and after it. Those could stop at 0.05 eV/Å, so either may be a shelf and no true minimum.", "top_above_the_reactants_eV": {"rev-vdW-DF2": 0.85, "r²SCAN+rVV10": 0.82, "optB88-vdW": 0.99, "RPBE": 1.34, "range": "0.52 eV, 52% of their mean size (0.17 eV without RPBE)"}, "reaction_energy_eV": {"rev-vdW-DF2": -0.05, "r²SCAN+rVV10": -0.16, "optB88-vdW": 0.13, "RPBE": 0.51, "range": "0.67 eV, 315% of their mean size (0.29 eV without RPBE)", "signs": "differ"}, "rates": {"about": "By transition-state theory, at kT/h over the highest in free energy of the top and the two sides, with no tunnelling, diffusion or count of equivalent paths. Where two fragments meet, a constant is per site, and is to be multiplied by both coverages. The adsorbate's atoms vibrate harmonically on a rigid slab, with imaginary modes and those under 50 cm⁻¹ raised to that, which understates the entropy of what is loosely bound.", "°C": [200, 300, 400], "forward": {"rev-vdW-DF2_zero_point_change_to_the_top_eV": -0.19, "rev-vdW-DF2_prefactor_over_the_top_at_300_°C_per_s": "5.6e+12", "log10_rate_constant_per_s": {"rev-vdW-DF2": [5.7, 7.0, 7.9], "r²SCAN+rVV10": [6.0, 7.3, 8.1], "optB88-vdW": [4.1, 5.7, 6.8], "RPBE": [0.5, 2.7, 4.2], "range": [5.5, 4.6, 3.9], "range_without_RPBE": [1.9, 1.6, 1.3]}}, "backward": {"rev-vdW-DF2_zero_point_change_to_the_top_eV": 0.03, "rev-vdW-DF2_prefactor_over_the_top_at_300_°C_per_s": "1.1e+13", "log10_rate_constant_per_s": {"rev-vdW-DF2": [3.1, 4.9, 6.1], "r²SCAN+rVV10": [2.3, 4.2, 5.5], "optB88-vdW": [3.4, 5.1, 6.3], "RPBE": [3.8, 5.5, 6.6], "range": [1.5, 1.3, 1.1], "range_without_RPBE": [1.1, 0.9, 0.8]}}}, "in_rev-vdW-DF2": {"apart": {"cyclo[CCCH2CH2CH(O)CHCH2CH2]*": "O to 1 Ir; C to 1 Ir; C to 2 Ir (×2)", "H*": "H to 2 Ir", "cyclo[CCCH2CH2CCH(O)CH2CH2]*": "O to 1 Ir; C to 2 Ir (×3)"}, "along_the_path": {"before": {"eV_against_the_top_on_the_structures_mesh": -0.06, "parting_C4–H5_Å": 1.22, "bonded": "O to 1 Ir; C to 2 Ir (×3); H to 1 Ir"}, "top": {"eV_against_the_top_on_the_structures_mesh": 0.0, "parting_C4–H5_Å": 1.44, "bonded": "O to 1 Ir; C to 2 Ir (×3); H to 1 Ir"}, "after": {"eV_against_the_top_on_the_structures_mesh": -0.6, "parting_C4–H5_Å": 2.54, "bonded": "O to 1 Ir; C to 2 Ir (×3); H to 1 Ir"}}, "at_the_top": {"bonds_to_the_slab_Å": {"O1–Ir(s)": [1.95], "C4–Ir(s)": [2.14, 2.23], "H5–Ir(s)": [1.69], "C12–Ir(s)": [2.12, 2.16], "C13–Ir(s)": [2.08, 2.16]}, "own_bonds_Å": {"O1–C2": 1.42, "C2–C4": 1.53, "C4–C6": 1.54, "C6–C9": 1.55, "C9–C12": 1.52, "C12–C13": 1.48, "C13–C14": 1.53, "C2–C17": 1.54, "C14–C17": 1.54}, "bader_charge_e": -0.79, "bader_charges_e": {"O1": -0.93, "C2": 0.53, "C4": -0.19, "C6": 0.01, "C9": 0.04, "C12": -0.21, "C13": -0.21, "C14": 0.03, "C17": 0.04}, "work_function_eV": {"clean": 5.53, "with_it": 4.6}, "d_band_centre_of_the_bonded_atoms_when_clean_eV": -2.07, "largest_move_of_a_slab_atom_Å": 0.25, "wavenumbers_cm-1": "654i 136 145 190 208 233 267 297 332 351 360 388 467 475 509 553 615 631 673 693 774 805 818 856 887 923 951 987 1006 1025 1056 1071 1126 1145 1177 1199 1215 1241 1255 1273 1293 1296 1321 1387 1395 1408 1433 1888 2735 2822 2855 2893 2894 2923 2952 2956 2989", "structure_Å": "O1 0.00 0.00 1.95; C2 -1.33 -0.11 2.42; H3 -1.36 0.51 3.35; C4 -2.37 0.43 1.45; H5 -2.11 1.82 1.70; C6 -3.81 0.37 2.00; H7 -3.80 0.70 3.06; H8 -4.41 1.14 1.48; C9 -4.61 -0.96 1.89; H10 -5.68 -0.70 1.88; H11 -4.45 -1.58 2.79; C12 -4.28 -1.84 0.69; C13 -2.85 -2.20 0.59; C14 -1.98 -2.60 1.79; H15 -1.02 -2.97 1.40; H16 -2.45 -3.47 2.28; C17 -1.68 -1.54 2.88; H18 -2.53 -1.46 3.57; H19 -0.84 -1.91 3.48; Ir(s) 0.41 0.36 0.07; Ir(s) -2.12 -0.47 -0.48; Ir(s) -1.85 2.10 0.06; Ir(s) -4.58 -1.23 -1.31; Ir(s) -5.92 -3.06 0.02; Ir(s) -2.42 -3.00 -1.29"}}, "run_times": ["a search for a fragment's poses with the learned potential PET-MAD (91 atoms): 1,188 s on 16 vCPUs (Intel Xeon).", "a search for a step's saddles with the learned potential PET-MAD (91 atoms): 1,023 s on 16 vCPUs (AMD EPYC).", "rev-vdW-DF2 search for a saddle and its ends in our DFT code, with the learned potential PET-MAD choosing the steps (91 atoms): 491 s on 16 vCPUs (Intel Xeon).", "rev-vdW-DF2 relaxation of a slab in our DFT code (72 atoms): 37 s on 16 vCPUs (AMD EPYC).", "rev-vdW-DF2 single point on a slab in our DFT code, with a search for lower electronic states, 3 runs (72 to 91 atoms): 23 to 513 s each on 16 vCPUs (AMD EPYC, Intel Xeon).", "r²SCAN+rVV10 single point on a slab in our DFT code, with a search for lower electronic states, 2 runs (72 to 91 atoms): 120 to 410 s each on 16 vCPUs (AMD EPYC, Intel Xeon).", "optB88-vdW single point on a slab in our DFT code, with a search for lower electronic states, 2 runs (72 to 91 atoms): 48 to 208 s each on 16 vCPUs (AMD EPYC, Intel Xeon).", "RPBE single point on a slab in our DFT code, with a search for lower electronic states, 2 runs (72 to 91 atoms): 37 to 42 s each on 16 vCPUs (AMD EPYC).", "searches for saddles and their ends with a learned potential, and not DFT (91 atoms): 21 s on one shared H100.", "rev-vdW-DF2 force constants of an adsorbate by finite differences in our DFT code, 4 runs (91 atoms): 458 to 1,100 s each on 16 vCPUs (AMD EPYC, Intel Xeon)."]}